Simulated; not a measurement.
{"formula": "FeNb4C2S4", "space_group": "P2/m", "property": "band gap", "method": {"name": "HSE06, without phonons or spin–orbit coupling", "program": "dft", "known_error": "In our tests HSE06 left no gap in two magnets that are measured to have one of about 1 eV or more."}, "notes": ["The calculation keeps the crystal's symmetry, so it could miss a gap that needs orbitals or charges to order, or atoms to pair.", "The remaining notes are on the crystal's structure and ground state.", "r²SCAN can give a metal moments that are too large, or that the real one lacks, and can choose the wrong order.", "r²SCAN puts the magnetic metals Cr, Fe and Co too low in energy beside many of their compounds, so this crystal's energy above the hull may be too high."], "values": {"band_gap_eV": 0.0}, "structure": {"cell": {"a": 5.755, "b": 3.317, "c": 8.817, "beta": 101.89}, "sites": [["Fe", "1a", 0, 0, 0], ["Nb", "2m", 0.1199, 0, 0.3688], ["Nb", "2n", 0.3715, 0.5, 0.6326], ["C", "1f", 0, 0.5, 0.5], ["C", "1g", 0.5, 0, 0.5], ["S", "2m", 0.271, 0, 0.8251], ["S", "2n", 0.2314, 0.5, 0.1729]], "relaxed_in": "r²SCAN", "starting_structure": "a calculated one from the Materials Project"}, "ground_state": {"method": "r²SCAN", "program": "dft", "energy_above_hull_meV_per_atom": 18, "band_gap_eV": 0.0, "magnetic_order": "antiferromagnetic"}, "run_times": {"this_property": ["HSE06 single point with band energies, 2 runs (22 atoms, 70 k-points, bands at 12 k-points, spin-polarised): 2.0 to 2.1 min each on 32 vCPUs (AMD EPYC).", "PBEsol+U single point, 2 runs (22 atoms, 15 k-points, spin-polarised): 7 to 10 s each on 4 vCPUs (AMD EPYC).", "PBEsol+U search for the lowest filling of the orbitals (22 atoms, 15 k-points, spin-polarised, light settings): 1.7 min on 4 vCPUs (AMD EPYC).", "Together these used 2.3 vCPU-hours."]}}